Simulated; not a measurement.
{"series": "Fluorite oxides with 2 In on cation sites and 1 anion vacancy, in a cell of 32 formula units, as a (001) film at +2% strain", "what_changes": "the host", "about": "These values are gathered from the members' own records, and the series may have further members that aren't given here. A pair of members is compared in the methods that have both. The methods disagree on it if two put it in opposite orders, each by more than any stated margin, and it's otherwise too close to tell if one is within that margin. Signs are counted likewise. A percentage is null where the mean size is within the margin. Agreement between methods doesn't show that they're right.", "quantities": [{"quantity": "the monoclinic (P2₁/c) phase's energy over that of the polar phase in the film's named orientation, in meV per formula unit", "methods_and_checks": ["DFT, from structures that the learned potential PET-MAD proposed. Each semilocal functional has its own relaxations, and any other method is a single point on those of r²SCAN+rVV10. A film is a bulk cell, strained from its own composition's stress-free polar phase. This phase takes its lowest orientation on that plane in r²SCAN+rVV10, while the polar one that it's set against isn't turned. The other methods mostly keep that orientation, which needn't be their lowest. The nearest checks against measurements follow, for r²SCAN+rVV10. The tetragonal phase's energy over the monoclinic's at 0 K, against the heats of that change in hot HfO2 and ZrO2: 28% too high on 2 values (mark 30%); the change is 98% off. This missed our marks. Whether the dopants with which one lab found a high remanent polarisation (Y, La, Sr, Ba, Nd, Sm and Er) favour polar over monoclinic HfO2, at 6.25%, more than those with a low one (Al, Ga, In, Mg, Co and Ni): 42 of 42 pairs go the right way. This met our marks. The order within either group wasn't tested. Which way HfO2's phases move with more Y, Sr, Ba, Mg or Ce, against experiment: 5 of 6 go the right way. This met our marks. The wrong one is Mg's."], "members": [{"member": "HfO2", "r²SCAN+rVV10": -75.9, "r²SCAN": -92.3, "PBEsol": -88.8, "LDA": -79.5, "HSE06": -93.0}, {"member": "ZrO2", "note": "A cell that was begun as the tetragonal phase ended nearest to the monoclinic one, 3.8 meV per formula unit lower in r²SCAN+rVV10, and isn't counted.", "r²SCAN+rVV10": -63.3, "r²SCAN": -78.9, "PBEsol": -79.0, "LDA": -67.8, "HSE06": -96.2}], "agreement": {"margin": 2.0, "all methods": {"on_each_member's_sign": {"agree": 2, "disagree": 0}, "on_each_pair's_order": {"agree": 0, "disagree": 1}}, "r²SCAN against r²SCAN+rVV10": {"on_each_member's_sign": {"agree": 2, "disagree": 0}, "on_each_pair's_order": {"agree": 1, "disagree": 0}, "mean_difference": -16.0, "mean_absolute_difference_as_percent_of_the_mean_size": 23.0, "mean_absolute_difference_in_changes_between_members_as_percent_of_their_mean_size": 6.3}, "PBEsol against r²SCAN+rVV10": {"on_each_member's_sign": {"agree": 2, "disagree": 0}, "on_each_pair's_order": {"agree": 1, "disagree": 0}, "mean_difference": -14.3, "mean_absolute_difference_as_percent_of_the_mean_size": 20.5, "mean_absolute_difference_in_changes_between_members_as_percent_of_their_mean_size": 22.2}, "LDA against r²SCAN+rVV10": {"on_each_member's_sign": {"agree": 2, "disagree": 0}, "on_each_pair's_order": {"agree": 1, "disagree": 0}, "mean_difference": -4.05, "mean_absolute_difference_as_percent_of_the_mean_size": 5.8, "mean_absolute_difference_in_changes_between_members_as_percent_of_their_mean_size": 7.1}, "HSE06 against r²SCAN+rVV10": {"on_each_member's_sign": {"agree": 2, "disagree": 0}, "on_each_pair's_order": {"agree": 0, "disagree": 1}, "mean_difference": -25.0, "mean_absolute_difference_as_percent_of_the_mean_size": 35.9, "mean_absolute_difference_in_changes_between_members_as_percent_of_their_mean_size": 125.4}}}, {"quantity": "the best-oriented polar phase's energy over that of the polar phase in the film's named orientation, in meV per formula unit", "methods_and_checks": ["DFT, from structures that the learned potential PET-MAD proposed. Each semilocal functional has its own relaxations, and any other method is a single point on those of r²SCAN+rVV10. A film is a bulk cell, strained from its own composition's stress-free polar phase. This phase takes its lowest orientation on that plane in r²SCAN+rVV10, while the polar one that it's set against isn't turned. The other methods mostly keep that orientation, which needn't be their lowest. The nearest checks against measurements follow, for r²SCAN+rVV10. The tetragonal phase's energy over the monoclinic's at 0 K, against the heats of that change in hot HfO2 and ZrO2: 28% too high on 2 values (mark 30%); the change is 98% off. This missed our marks. Whether the dopants with which one lab found a high remanent polarisation (Y, La, Sr, Ba, Nd, Sm and Er) favour polar over monoclinic HfO2, at 6.25%, more than those with a low one (Al, Ga, In, Mg, Co and Ni): 42 of 42 pairs go the right way. This met our marks. The order within either group wasn't tested. Which way HfO2's phases move with more Y, Sr, Ba, Mg or Ce, against experiment: 5 of 6 go the right way. This met our marks. The wrong one is Mg's."], "members": [{"member": "HfO2", "r²SCAN+rVV10": -14.9, "r²SCAN": -14.8, "PBEsol": -13.5, "LDA": -13.4, "HSE06": -11.6}, {"member": "ZrO2", "r²SCAN+rVV10": -13.0, "r²SCAN": -12.9, "PBEsol": -12.0, "LDA": -11.7, "HSE06": -13.8}], "agreement": {"margin": 2.0, "all methods": {"on_each_member's_sign": {"agree": 2, "disagree": 0}, "on_each_pair's_order": {"agree": 0, "disagree": 0, "too_close_to_tell": 1}}, "r²SCAN against r²SCAN+rVV10": {"on_each_member's_sign": {"agree": 2, "disagree": 0}, "on_each_pair's_order": {"agree": 0, "disagree": 0, "too_close_to_tell": 1}, "mean_difference": 0.1, "mean_absolute_difference_as_percent_of_the_mean_size": 0.7, "mean_absolute_difference_in_changes_between_members_as_percent_of_their_mean_size": null}, "PBEsol against r²SCAN+rVV10": {"on_each_member's_sign": {"agree": 2, "disagree": 0}, "on_each_pair's_order": {"agree": 0, "disagree": 0, "too_close_to_tell": 1}, "mean_difference": 1.2, "mean_absolute_difference_as_percent_of_the_mean_size": 8.6, "mean_absolute_difference_in_changes_between_members_as_percent_of_their_mean_size": null}, "LDA against r²SCAN+rVV10": {"on_each_member's_sign": {"agree": 2, "disagree": 0}, "on_each_pair's_order": {"agree": 0, "disagree": 0, "too_close_to_tell": 1}, "mean_difference": 1.4, "mean_absolute_difference_as_percent_of_the_mean_size": 10.0, "mean_absolute_difference_in_changes_between_members_as_percent_of_their_mean_size": null}, "HSE06 against r²SCAN+rVV10": {"on_each_member's_sign": {"agree": 2, "disagree": 0}, "on_each_pair's_order": {"agree": 0, "disagree": 0, "too_close_to_tell": 1}, "mean_difference": 1.25, "mean_absolute_difference_as_percent_of_the_mean_size": 14.7, "mean_absolute_difference_in_changes_between_members_as_percent_of_their_mean_size": null}}}, {"quantity": "the polar phase's gap, in eV", "methods_and_checks": ["DFT, from structures that the learned potential PET-MAD proposed. Each semilocal functional has its own relaxations, and any other method is a single point on those of r²SCAN+rVV10. A film is a bulk cell, strained from its own composition's stress-free polar phase. The gap counts a defect's level. The nearest checks against measurements follow. The HSE06 gap, against a film of Hf0.5Zr0.5O2: 6% too high on 1 value (mark 10%). This met our marks."], "members": [{"member": "HfO2", "r²SCAN+rVV10": 3.9, "r²SCAN": 3.97, "PBEsol": 3.45, "LDA": 3.44, "HSE06": 5.03}, {"member": "ZrO2", "r²SCAN+rVV10": 3.81, "r²SCAN": 3.87, "PBEsol": 3.38, "LDA": 3.37, "HSE06": 4.92}], "agreement": {"margin": 0.03, "all methods": {"on_each_member's_sign": {"agree": 2, "disagree": 0}, "on_each_pair's_order": {"agree": 1, "disagree": 0}}, "r²SCAN against r²SCAN+rVV10": {"on_each_member's_sign": {"agree": 2, "disagree": 0}, "on_each_pair's_order": {"agree": 1, "disagree": 0}, "mean_difference": 0.065, "mean_absolute_difference_as_percent_of_the_mean_size": 1.7, "mean_absolute_difference_in_changes_between_members_as_percent_of_their_mean_size": 11.1}, "PBEsol against r²SCAN+rVV10": {"on_each_member's_sign": {"agree": 2, "disagree": 0}, "on_each_pair's_order": {"agree": 1, "disagree": 0}, "mean_difference": -0.44, "mean_absolute_difference_as_percent_of_the_mean_size": 11.4, "mean_absolute_difference_in_changes_between_members_as_percent_of_their_mean_size": 22.2}, "LDA against r²SCAN+rVV10": {"on_each_member's_sign": {"agree": 2, "disagree": 0}, "on_each_pair's_order": {"agree": 1, "disagree": 0}, "mean_difference": -0.45, "mean_absolute_difference_as_percent_of_the_mean_size": 11.7, "mean_absolute_difference_in_changes_between_members_as_percent_of_their_mean_size": 22.2}, "HSE06 against r²SCAN+rVV10": {"on_each_member's_sign": {"agree": 2, "disagree": 0}, "on_each_pair's_order": {"agree": 1, "disagree": 0}, "mean_difference": 1.12, "mean_absolute_difference_as_percent_of_the_mean_size": 29.1, "mean_absolute_difference_in_changes_between_members_as_percent_of_their_mean_size": 22.2}}}, {"quantity": "the barrier to uniform reversal by the tetragonal structure, in meV per formula unit", "methods_and_checks": ["DFT, from structures that the learned potential PET-MAD proposed. Each semilocal functional has its own relaxations, and any other method is a single point on those of r²SCAN+rVV10. A film is a bulk cell, strained from its own composition's stress-free polar phase. A barrier is its top over the starting state, so it leaves out the larger climb from any lower structure on the way. Barriers have no measured values. The nearest checks against measurements follow, for r²SCAN+rVV10. The steepest slope of a uniform reversal's energy against its polarisation, on the route where it's least, against the coercive fields along c of (111) HfO2 films with Ce, Y or Zr: 7.7 times as large on 5 values (mark 50%). This missed our marks. Films switch by nuclei and moving walls."], "members": [{"member": "HfO2", "note": "Its own record lists a doubt. In r²SCAN+rVV10 the band by the tetragonal structure passes through a structure 76 meV per formula unit below both polar states. The barrier that is given counts from the start, and the climb out of that structure is larger. In LDA the band by the tetragonal structure doubles back, so its top (61.7 meV per formula unit) isn't counted as this route's barrier.", "r²SCAN+rVV10": 57.2, "r²SCAN": 49.1, "PBEsol": 54.0, "HSE06": 51.5}, {"member": "ZrO2", "note": "Its own record lists a doubt. In r²SCAN+rVV10 the band by the tetragonal structure passes through a structure 48 meV per formula unit below both polar states. The barrier that is given counts from the start, and the climb out of that structure is larger. In PBEsol the band by the tetragonal structure turns sharply at its highest image, which thus wasn't climbing when the band ended. So that barrier is only that image's height, and may be no saddle's.", "r²SCAN+rVV10": 29.2, "r²SCAN": 28.0, "PBEsol": 31.4, "LDA": 31.7, "HSE06": 30.8}], "agreement": {"margin": 2.0, "all methods": {"on_each_member's_sign": {"agree": 2, "disagree": 0}, "on_each_pair's_order": {"agree": 1, "disagree": 0}}, "r²SCAN against r²SCAN+rVV10": {"on_each_member's_sign": {"agree": 2, "disagree": 0}, "on_each_pair's_order": {"agree": 1, "disagree": 0}, "mean_difference": -4.65, "mean_absolute_difference_as_percent_of_the_mean_size": 10.8, "mean_absolute_difference_in_changes_between_members_as_percent_of_their_mean_size": 24.6}, "PBEsol against r²SCAN+rVV10": {"on_each_member's_sign": {"agree": 2, "disagree": 0}, "on_each_pair's_order": {"agree": 1, "disagree": 0}, "mean_difference": -0.5, "mean_absolute_difference_as_percent_of_the_mean_size": 6.3, "mean_absolute_difference_in_changes_between_members_as_percent_of_their_mean_size": 19.3}, "HSE06 against r²SCAN+rVV10": {"on_each_member's_sign": {"agree": 2, "disagree": 0}, "on_each_pair's_order": {"agree": 1, "disagree": 0}, "mean_difference": -2.05, "mean_absolute_difference_as_percent_of_the_mean_size": 8.4, "mean_absolute_difference_in_changes_between_members_as_percent_of_their_mean_size": 26.1}}}, {"quantity": "the barrier to uniform reversal across the cation planes, in meV per formula unit", "methods_and_checks": ["DFT, from structures that the learned potential PET-MAD proposed. Each semilocal functional has its own relaxations, and any other method is a single point on those of r²SCAN+rVV10. A film is a bulk cell, strained from its own composition's stress-free polar phase. A barrier is its top over the starting state, so it leaves out the larger climb from any lower structure on the way. Barriers have no measured values. The nearest checks against measurements follow, for r²SCAN+rVV10. The steepest slope of a uniform reversal's energy against its polarisation, on the route where it's least, against the coercive fields along c of (111) HfO2 films with Ce, Y or Zr: 7.7 times as large on 5 values (mark 50%). This missed our marks. Films switch by nuclei and moving walls."], "members": [{"member": "HfO2", "r²SCAN+rVV10": 182.2, "r²SCAN": 198.1, "PBEsol": 180.4, "LDA": 172.5, "HSE06": 214.1}, {"member": "ZrO2", "r²SCAN+rVV10": 151.6, "r²SCAN": 167.6, "PBEsol": 152.3, "LDA": 143.0, "HSE06": 188.8}], "agreement": {"margin": 2.0, "all methods": {"on_each_member's_sign": {"agree": 2, "disagree": 0}, "on_each_pair's_order": {"agree": 1, "disagree": 0}}, "r²SCAN against r²SCAN+rVV10": {"on_each_member's_sign": {"agree": 2, "disagree": 0}, "on_each_pair's_order": {"agree": 1, "disagree": 0}, "mean_difference": 16.0, "mean_absolute_difference_as_percent_of_the_mean_size": 9.6, "mean_absolute_difference_in_changes_between_members_as_percent_of_their_mean_size": 0.3}, "PBEsol against r²SCAN+rVV10": {"on_each_member's_sign": {"agree": 2, "disagree": 0}, "on_each_pair's_order": {"agree": 1, "disagree": 0}, "mean_difference": -0.55, "mean_absolute_difference_as_percent_of_the_mean_size": 0.7, "mean_absolute_difference_in_changes_between_members_as_percent_of_their_mean_size": 8.2}, "LDA against r²SCAN+rVV10": {"on_each_member's_sign": {"agree": 2, "disagree": 0}, "on_each_pair's_order": {"agree": 1, "disagree": 0}, "mean_difference": -9.15, "mean_absolute_difference_as_percent_of_the_mean_size": 5.5, "mean_absolute_difference_in_changes_between_members_as_percent_of_their_mean_size": 3.6}, "HSE06 against r²SCAN+rVV10": {"on_each_member's_sign": {"agree": 2, "disagree": 0}, "on_each_pair's_order": {"agree": 1, "disagree": 0}, "mean_difference": 34.6, "mean_absolute_difference_as_percent_of_the_mean_size": 20.7, "mean_absolute_difference_in_changes_between_members_as_percent_of_their_mean_size": 17.3}}}, {"quantity": "the barrier on the lowest free path found, in meV per formula unit", "methods_and_checks": ["DFT, from structures that the learned potential PET-MAD proposed. Each semilocal functional has its own relaxations, and any other method is a single point on those of r²SCAN+rVV10. A film is a bulk cell, strained from its own composition's stress-free polar phase. A barrier is its top over the starting state, so it leaves out the larger climb from any lower structure on the way. On a free path the rows of atoms needn't reverse in step, so its barrier depends on the cell's size. The main method is r²SCAN+rVV10. The other methods have only the saddle that is highest in the main one. Barriers have no measured values. The nearest checks against measurements follow, for r²SCAN+rVV10. The steepest slope of a uniform reversal's energy against its polarisation, on the route where it's least, against the coercive fields along c of (111) HfO2 films with Ce, Y or Zr: 7.7 times as large on 5 values (mark 50%). This missed our marks. Films switch by nuclei and moving walls."], "members": [{"member": "HfO2", "note": "Its rows are in step at its top. Its own record lists a doubt. In r²SCAN, PBEsol and LDA no saddle was found near the free path's top, so it has no value there. In PET-MAD the free path passes through a structure 86 meV per formula unit below both polar states. The barrier that is given counts from the start, and the climb out of that structure is larger. On the free path HSE06 has only a point at the r²SCAN+rVV10 top, and is much lower there. Its own top may lie elsewhere on that path and be higher.", "r²SCAN+rVV10": 22.7, "HSE06": 12.2}, {"member": "ZrO2", "note": "Its own record lists a doubt. In PET-MAD the free path passes through a structure 55 meV per formula unit below both polar states. The barrier that is given counts from the start, and the climb out of that structure is larger. The structure found as the free path's top lies no higher than an end of its path in HSE06 (-4.3 meV per formula unit), so it's no top there, and isn't given as a barrier. The free path's top lies at 0.69 eV a cell in PET-MAD and 0.41 in r²SCAN+rVV10, where an atom has moved 0.58 Å from the path. So the search is a poor guide here, and it wasn't tested that this saddle still joins the two states.", "r²SCAN+rVV10": 12.9, "r²SCAN": 4.1, "PBEsol": 6.0, "LDA": 15.5}]}, {"quantity": "the polarisation that reverses by the tetragonal structure, in μC/cm²", "methods_and_checks": ["DFT, from structures that the learned potential PET-MAD proposed. Each semilocal functional has its own relaxations, and any other method is a single point on those of r²SCAN+rVV10. A film is a bulk cell, strained from its own composition's stress-free polar phase. The nearest checks against measurements follow, for r²SCAN+rVV10. The polarisation by the tetragonal route, against spontaneous ones inferred from Y-doped HfO2 films: 12% off on 3 values (mark 20%). This met our marks. That polarisation, against √3 times the remanent one of (111) HfO2 films with Ce, Y or Zr: 2.1 times as large on 5 values (mark 20%); the changes are 46% off; 2 of 2 go the right way. This missed our marks. A remanent value counts only the part of a film that is polar and switches."], "members": [{"member": "HfO2", "r²SCAN+rVV10": 43.3, "r²SCAN": 40.8, "PBEsol": 43.8, "LDA": 47.2}, {"member": "ZrO2", "r²SCAN+rVV10": 42.1, "r²SCAN": 39.4, "PBEsol": 43.0, "LDA": 46.4}], "agreement": {"margin": 0.3, "all methods": {"on_each_member's_sign": {"agree": 2, "disagree": 0}, "on_each_pair's_order": {"agree": 1, "disagree": 0}}, "r²SCAN against r²SCAN+rVV10": {"on_each_member's_sign": {"agree": 2, "disagree": 0}, "on_each_pair's_order": {"agree": 1, "disagree": 0}, "mean_difference": -2.6, "mean_absolute_difference_as_percent_of_the_mean_size": 6.1, "mean_absolute_difference_in_changes_between_members_as_percent_of_their_mean_size": 16.7}, "PBEsol against r²SCAN+rVV10": {"on_each_member's_sign": {"agree": 2, "disagree": 0}, "on_each_pair's_order": {"agree": 1, "disagree": 0}, "mean_difference": 0.7, "mean_absolute_difference_as_percent_of_the_mean_size": 1.6, "mean_absolute_difference_in_changes_between_members_as_percent_of_their_mean_size": 33.3}, "LDA against r²SCAN+rVV10": {"on_each_member's_sign": {"agree": 2, "disagree": 0}, "on_each_pair's_order": {"agree": 1, "disagree": 0}, "mean_difference": 4.1, "mean_absolute_difference_as_percent_of_the_mean_size": 9.6, "mean_absolute_difference_in_changes_between_members_as_percent_of_their_mean_size": 33.3}}}, {"quantity": "the polarisation that reverses across the cation planes, in μC/cm²", "methods_and_checks": ["DFT, from structures that the learned potential PET-MAD proposed. Each semilocal functional has its own relaxations, and any other method is a single point on those of r²SCAN+rVV10. A film is a bulk cell, strained from its own composition's stress-free polar phase. The nearest checks against measurements follow, for r²SCAN+rVV10. The polarisation by the tetragonal route, against spontaneous ones inferred from Y-doped HfO2 films: 12% off on 3 values (mark 20%). This met our marks. That polarisation, against √3 times the remanent one of (111) HfO2 films with Ce, Y or Zr: 2.1 times as large on 5 values (mark 20%); the changes are 46% off; 2 of 2 go the right way. This missed our marks. A remanent value counts only the part of a film that is polar and switches."], "members": [{"member": "HfO2", "r²SCAN+rVV10": 70.4, "r²SCAN": 72.2, "PBEsol": 69.9, "LDA": 68.5}, {"member": "ZrO2", "r²SCAN+rVV10": 69.9, "r²SCAN": 72.1, "PBEsol": 69.4, "LDA": 67.9}], "agreement": {"margin": 0.3, "all methods": {"on_each_member's_sign": {"agree": 2, "disagree": 0}, "on_each_pair's_order": {"agree": 0, "disagree": 0, "too_close_to_tell": 1}}, "r²SCAN against r²SCAN+rVV10": {"on_each_member's_sign": {"agree": 2, "disagree": 0}, "on_each_pair's_order": {"agree": 0, "disagree": 0, "too_close_to_tell": 1}, "mean_difference": 2.0, "mean_absolute_difference_as_percent_of_the_mean_size": 2.9, "mean_absolute_difference_in_changes_between_members_as_percent_of_their_mean_size": 80.0}, "PBEsol against r²SCAN+rVV10": {"on_each_member's_sign": {"agree": 2, "disagree": 0}, "on_each_pair's_order": {"agree": 1, "disagree": 0}, "mean_difference": -0.5, "mean_absolute_difference_as_percent_of_the_mean_size": 0.7, "mean_absolute_difference_in_changes_between_members_as_percent_of_their_mean_size": 0.0}, "LDA against r²SCAN+rVV10": {"on_each_member's_sign": {"agree": 2, "disagree": 0}, "on_each_pair's_order": {"agree": 1, "disagree": 0}, "mean_difference": -1.95, "mean_absolute_difference_as_percent_of_the_mean_size": 2.8, "mean_absolute_difference_in_changes_between_members_as_percent_of_their_mean_size": 20.0}}}]}